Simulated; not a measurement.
{"material": "amorphous Si₅₆Ge₂₆P₁₀B₈ oxide", "family": "silicate glasses and oxynitrides", "design": {"base": "Si", "second": "B", "second_percent": 8, "third": "P", "third_percent": 10, "fourth": "Ge", "fourth_percent": 26, "nitrogen": 0}, "nominal_atomic_percent": {"B": 2.66, "Ge": 8.64, "O": 66.78, "P": 3.32, "Si": 18.6}, "method": "One cell of this glass, which learned potentials quenched from the melt and DFT then relaxed. One cell's values scatter about the glass's. Springs kept the hot anions from pairing. So fast a quench leaves more disorder than a real glass has, and the composition may really crystallise or unmix. VASP then calculated the cells in r²SCAN+rVV10 at one k-point, without spin. A cell counts as relaxed if no force is over 0.15 eV/Å. A learned potential proposes how the ions follow a strain or a field, and directions in which it slides are pinned. That can leave one cell's modulus a fifth too high. The moduli are Voigt's averages, an upper bound. Neighbours are counted within 1.32 times the cation's usual distance to its three nearest anions, and their means are over the cations. The mean bond length averages each kind of bond's median. The formation energy is from the elements' crystals and molecules, whose runs had their own cutoff and k-meshes, with no correction. The electrons' responses are plain r²SCAN's. The spectrum is of independent electrons on a finer mesh, with the empty bands raised by HSE06's shift. Tauc's line is fitted where α is 30,000 to 200,000 per cm, and no gap is given where it ends well below the cells' lowest transitions. The index is at 633 nm, from ε∞ in a finite field, with that spectrum's dispersion.", "check_against_measurements": {"summary": "Against measurements on dense films and bulk glasses of oxides and oxynitrides, this method's mean error, and its root-mean-square error in a change, were: density 1% low and 5% (45 cases); Young's modulus 18% low and 21% (29 cases); index 1% high and 3% (34 cases); dielectric constant κ 3% low and 37% (76 cases); Tauc gap 13% low and 23% (31 cases, and 1 with no value). Over amorphous materials of all sorts, they were 1% high and 2% for 50 bond lengths, and 1% high and 13% for 53 coordination numbers. No formation energy or thermal conductivity was compared.", "properties": {"density": {"bar": "met", "least_change_taken_as_resolved": "12%"}, "Young's modulus": {"bar": "missed, with an error in a change of 21% (23% among films), against a bar of 11% and 64% for predicting no change", "least_change_taken_as_resolved": "26%"}, "refractive index": {"bar": "missed, with an error in a change of 4.1% among films, against a bar of 3.5% and 19% for predicting no change", "least_change_taken_as_resolved": "7%"}, "dielectric constant κ": {"bar": "missed, with an error in a change of 37% (45% among films), against a bar of 15% and 90% for predicting no change", "least_change_taken_as_resolved": "57%"}, "Tauc gap": {"bar": "missed, with an error in a change of 23%, against a bar of 9% and 39% for predicting no change", "least_change_taken_as_resolved": "26%"}, "mean bond length": {"bar": "missed, with an error in a change of 2.7% among films, against a bar of 2% and 22% for predicting no change", "least_change_taken_as_resolved": "4%"}, "mean coordination number": {"bar": "missed, with an error in a change of 13% (15% among films), against a bar of 10% and 69% for predicting no change", "least_change_taken_as_resolved": "17%"}}}, "atoms_in_the_cell": {"B": 3, "Ge": 8, "O": 66, "P": 3, "Si": 19}, "density_g_per_cm3": 2.496, "youngs_modulus_gpa": 60.681, "mean_coordination": 3.97, "mean_bond_length_angstrom": 1.63, "formation_energy_ev_per_atom": -2.565, "static_dielectric_constant": 4.146, "refractive_index": 1.485, "bulk_modulus_gpa": 39.486, "shear_modulus_gpa": 24.392, "electronic_dielectric_constant": 2.179, "hse06_gap_between_levels_at_gamma_ev": 5.887, "failures": [], "structure_from_the_learned_potential": {"cubic_cell_side_angstrom": 11.569, "positions_angstrom": {"B": [[7.598, 6.741, 11.505], [7.32, 3.834, 9.464], [7.142, 8.241, 7.983]], "Ge": [[1.464, 9.857, 0.493], [4.05, 11.503, 7.256], [3.082, 4.42, 1.198], [10.086, 1.385, 0.712], [1.865, 1.591, 5.316], [5.301, 6.466, 1.33], [8.659, 1.523, 9.443], [11.363, 6.228, 2.929]], "O": [[2.786, 3.871, 2.814], [4.983, 7.662, 11.513], [6.215, 8.192, 9.009], [1.986, 1.128, 3.623], [10.368, 10.645, 7.366], [7.316, 5.822, 4.859], [6.948, 7.493, 6.848], [7.596, 2.715, 10.199], [7.081, 6.865, 1.185], [5.109, 1.964, 8.111], [1.267, 7.502, 2.726], [2.716, 10.245, 4.112], [3.35, 5.431, 4.803], [8.9, 7.094, 11.215], [5.662, 5.51, 2.869], [4.257, 6.309, 9.492], [5.983, 4.1, 9.194], [2.247, 10.975, 1.588], [5.143, 7.401, 5.008], [2.549, 7.923, 5.209], [7.637, 8.237, 4.295], [5.72, 11.186, 6.979], [0.263, 10.715, 3.297], [9.115, 2.623, 1.558], [8.093, 10.832, 6.162], [9.708, 8.803, 5.674], [6.931, 3.445, 4.32], [10.828, 4.74, 7.967], [0.386, 0.882, 5.967], [3.648, 6.598, 7.08], [10.965, 6.692, 1.254], [9.531, 4.7, 0.327], [5.99, 3.92, 6.735], [10.086, 6.956, 3.878], [3.826, 4.146, 8.026], [0.104, 2.072, 0.567], [1.083, 11.385, 8.206], [10.575, 4.455, 2.6], [8.707, 3.862, 6.391], [9.509, 0.775, 10.76], [7.273, 1.692, 6.212], [1.995, 5.845, 0.987], [2.214, 8.267, 0.534], [1.845, 3.319, 5.266], [3.268, 1.147, 6.249], [2.48, 3.207, 0.147], [3.469, 9.944, 6.647], [11.161, 6.048, 10.235], [0.834, 5.339, 4.014], [7.736, 0.391, 8.532], [1.737, 1.285, 10.229], [8.311, 4.548, 8.85], [3.584, 11.454, 8.941], [6.826, 6.228, 10.484], [8.103, 4.701, 2.411], [9.863, 0.119, 1.845], [1.734, 10.241, 10.425], [9.739, 2.381, 8.363], [8.289, 9.016, 8.034], [1.743, 5.582, 8.704], [0.513, 3.609, 9.997], [4.605, 4.959, 0.601], [3.751, 7.16, 2.221], [9.608, 9.369, 2.99], [0.926, 9.852, 6.034], [11.343, 9.73, 0.907]], "P": [[9.363, 4.128, 1.765], [5.203, 3.427, 8.011], [2.323, 7.22, 1.66]], "Si": [[2.188, 4.492, 4.199], [10.194, 6.203, 11.515], [5.522, 7.145, 10.073], [9.269, 8.327, 4.185], [10.653, 10.338, 2.265], [1.194, 2.555, 11.013], [0.307, 5.005, 9.205], [6.94, 4.902, 3.582], [9.111, 9.771, 6.825], [3.7, 6.839, 5.489], [2.423, 9.489, 5.522], [1.815, 11.164, 3.151], [9.438, 3.904, 7.85], [3.329, 5.695, 8.346], [7.167, 0.295, 6.998], [0.272, 11.078, 6.865], [7.263, 3.253, 5.895], [2.061, 11.491, 9.455], [6.735, 7.285, 5.265]]}}, "structure_relaxed_by_dft": {"cubic_cell_side_angstrom": 11.516, "positions_angstrom": {"B": [[7.556, 6.739, 11.471], [7.285, 3.829, 9.421], [7.1, 8.196, 7.963]], "Ge": [[1.453, 9.797, 0.468], [4.035, 11.44, 7.231], [3.089, 4.383, 1.204], [10.039, 1.383, 0.731], [1.852, 1.577, 5.279], [5.266, 6.469, 1.341], [8.623, 1.515, 9.402], [11.314, 6.197, 2.916]], "O": [[2.806, 3.814, 2.816], [4.945, 7.666, 11.474], [6.164, 8.159, 8.976], [1.992, 1.13, 3.583], [10.327, 10.596, 7.361], [7.274, 5.778, 4.85], [6.915, 7.436, 6.835], [7.572, 2.715, 10.162], [7.045, 6.884, 1.206], [5.076, 1.947, 8.058], [1.244, 7.505, 2.722], [2.739, 10.203, 4.097], [3.369, 5.387, 4.79], [8.852, 7.093, 11.159], [5.618, 5.498, 2.863], [4.221, 6.271, 9.472], [5.942, 4.076, 9.143], [2.268, 10.902, 1.554], [5.12, 7.391, 4.98], [2.519, 7.87, 5.174], [7.604, 8.196, 4.286], [5.697, 11.113, 6.927], [0.294, 10.649, 3.268], [9.053, 2.622, 1.556], [8.07, 10.767, 6.124], [9.677, 8.729, 5.68], [6.883, 3.409, 4.271], [10.784, 4.73, 7.899], [0.356, 0.88, 5.907], [3.652, 6.585, 7.053], [10.913, 6.679, 1.244], [9.478, 4.691, 0.316], [5.954, 3.899, 6.691], [10.032, 6.894, 3.878], [3.798, 4.124, 7.974], [0.103, 2.095, 0.598], [1.119, 11.361, 8.126], [10.53, 4.436, 2.583], [8.668, 3.851, 6.326], [9.499, 0.776, 10.709], [7.247, 1.68, 6.186], [1.975, 5.799, 1.04], [2.187, 8.198, 0.513], [1.834, 3.303, 5.267], [3.256, 1.124, 6.205], [2.484, 3.199, 0.122], [3.438, 9.873, 6.648], [11.108, 6.033, 10.174], [0.861, 5.318, 3.984], [7.698, 0.376, 8.498], [1.697, 1.251, 10.204], [8.267, 4.538, 8.785], [3.592, 11.401, 8.924], [6.777, 6.194, 10.463], [8.066, 4.707, 2.394], [9.811, 0.125, 1.87], [1.713, 10.154, 10.338], [9.687, 2.37, 8.299], [8.245, 8.972, 8.019], [1.73, 5.562, 8.655], [0.492, 3.587, 9.944], [4.595, 4.957, 0.59], [3.724, 7.155, 2.233], [9.58, 9.313, 2.997], [0.907, 9.803, 5.985], [11.275, 9.698, 0.879]], "P": [[9.315, 4.121, 1.752], [5.169, 3.407, 7.965], [2.298, 7.19, 1.669]], "Si": [[2.199, 4.457, 4.188], [10.145, 6.195, 11.452], [5.477, 7.119, 10.042], [9.234, 8.272, 4.185], [10.608, 10.286, 2.259], [1.183, 2.544, 10.967], [0.297, 4.984, 9.149], [6.898, 4.875, 3.558], [9.081, 9.714, 6.814], [3.687, 6.809, 5.459], [2.411, 9.438, 5.495], [1.842, 11.108, 3.117], [9.397, 3.895, 7.783], [3.31, 5.674, 8.307], [7.14, 0.28, 6.959], [0.267, 11.033, 6.819], [7.226, 3.235, 5.845], [2.057, 11.428, 9.407], [6.704, 7.247, 5.252]]}}, "run_times": ["melt and quench on the learned potential PET-MAD-S 1.6 (with VASP's single points, to correct its pressure), 6 runs (99 to 103 atoms): 7,403 to 12,701 s each on 4 vCPUs (AMD EPYC).", "r²SCAN+rVV10 relaxation in VASP, 6 runs (99 to 103 atoms): 540 to 3,228 s each on 16 vCPUs (AMD EPYC, Intel Xeon).", "r²SCAN response to a field in VASP, 4 runs (99 to 103 atoms): 1,166 to 1,750 s each on 16 vCPUs (AMD EPYC, Intel Xeon).", "r²SCAN+rVV10 force constants in VASP, 4 runs (99 to 103 atoms): 924 to 1,581 s each on 16 vCPUs (AMD EPYC, Intel Xeon).", "r²SCAN+rVV10 elastic constants in VASP, 6 runs (99 to 103 atoms): 1,704 to 3,082 s each on 16 vCPUs (AMD EPYC, Intel Xeon).", "HSE06 levels in VASP, 4 runs (99 to 103 atoms): 189 to 218 s each on 16 vCPUs (AMD EPYC, Intel Xeon).", "r²SCAN optical spectrum in VASP, 4 runs (99 to 103 atoms): 627 to 1,058 s each on 16 vCPUs (AMD EPYC).", "r²SCAN response to a field in VASP (again, by damped steps, as the Born charges had missed their sum rule), 2 runs (99 to 103 atoms): 2,619 to 3,050 s each on 16 vCPUs (AMD EPYC)."]}